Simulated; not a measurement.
{"formula": "Ti8C4O3", "space_group": "C2/m", "property": "Bader charges", "method": {"name": "r²SCAN, with Bader's analysis of the density", "program": "our DFT code", "known_error": "In our tests on over 100 crystals, our DFT code's and VASP's mean charges of an element differed by 0.01 e in the median, and by about 0.3 e at most, in perchlorates, where our DFT code's match a calculation with all the electrons."}, "notes": ["Sites are numbered by element in the order of the structure's list, and are given only where an element's atoms differ by 0.05 e or more.", "A Bader charge is not an oxidation state: in a salt it's usually smaller, and in an alloy it also counts how the atoms share the space.", "Our own script averages the atoms' charges, and gives any maximum of the density on a bond between two like atoms of a non-metal or metalloid to those atoms.", "Electrons between the atoms, as in an electride, count as an atom's unless the density has a maximum there."], "structure": {"cell": {"a": 8.567, "b": 8.607, "c": 6.041, "beta": 134.81}, "sites": [["Ti", "4g", 0, 0.2373, 0], ["Ti", "4h", 0, 0.2587, 0.5], ["Ti", "4i", 0.2509, 0, 0.4848], ["Ti", "4i", 0.2571, 0, 0.012], ["C", "2a", 0, 0, 0], ["C", "2d", 0, 0.5, 0.5], ["C", "4e", 0.25, 0.25, 0], ["O", "2b", 0, 0.5, 0], ["O", "4f", 0.25, 0.25, 0.5]], "relaxed_in": "r²SCAN", "starting_structure": "a calculated one from the Alexandria database"}, "values": {"mean_charges_e": {"Ti": 1.57, "C": -2.04, "O": -1.47}, "charges_of_unlike_sites_e": {"Ti1": 1.76, "Ti2": 1.52, "Ti3": 1.45, "Ti4": 1.56, "C1": -2.09, "C2": -1.96, "C3": -2.06}, "mean_basin_volumes_Å3": {"Ti": 9.4, "C": 12.8, "O": 10.7}}, "ground_state": {"method": "r²SCAN", "program": "our DFT code", "energy_above_hull_meV_per_atom": 39, "magnetic_order": "none"}, "run_times": {"this_property": ["Our DFT code, r²SCAN single point with Bader charges (15 atoms, 8×8×8 k-mesh): 16 s on 16 vCPUs (AMD EPYC)."]}}